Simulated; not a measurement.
{"formula": "MgNi2AsO6", "space_group": "P1", "property": "lattice thermal conductivity", "of": {"temperature_K": 600}, "method": {"name": "the phonons' Boltzmann equation with three-phonon, four-phonon and isotope scattering but none by spins, and wave-like tunnelling between branches, on forces from r²SCAN+U", "program": "The DFT code, phono3py 4.13 and FourPhonon 1.3, with our own scripts for the force constants", "known_error": "In our test of r²SCAN near 300 K on 44 crystals that are bonded in three dimensions, it lay typically 13% above single crystals' measured values and 50% above polycrystals', and one in ten was off by a factor of 2. None of those was a metal or a magnet, or held hydrogen."}, "notes": ["The crystal is taken as perfectly ordered, and any mixing of its elements on one kind of site, as in a solid solution, would usually lower the conductivity, and greatly if their masses differ widely.", "The conductivity is a mean over directions, for the perfect lattice as it is at 0 K, whether or not that survives to this temperature.", "The force constants were fitted to the forces in 142 randomly displaced supercells, with Born charges found by perturbation theory with PBEsol+U, on the crystal as relaxed in that, with a U of 6.2 eV on Ni.", "The forces are those of the antiferromagnetic state that was calculated, at 0 K. Heat that the spins carry is left out, and so is their scattering of phonons. That scattering would lower the lattice's part, above all where the spins are disordered. In our test at 300 K, MnF₂, MnO and MnTe, and NiO and Fe₂O₃ with a U, came out at 0.7 to 1.4 times their measured conductivities, but Cr₂O₃ at 3.4 times.", "The strongest bonds set the cubic forces' share, which says little of a loosely held atom.", "The carriers' medians are weighted by the heat that each mode carries, and that of the free path needn't be the product of the other two. These medians follow whichever modes still carry the heat, so more scattering can raise them.", "Branches are counted from the lowest at each wavevector.", "The phonons' mesh has 891 wavevectors, and a listed mode's share of the heat is that of all its equivalent wavevectors together. The modes nearest Γ also stand for the longer waves that the mesh misses, so their shares, and those of the lowest frequencies, depend on the mesh.", "Tunnelling between branches is in the conductivity, and is left out of the shares of the heat and of the medians.", "An element's sites are numbered in the order in which the structure lists them.", "The heat capacity and the diffusivity too are the vibrations' alone.", "Wavevectors q are in the reciprocal axes of the conventional cell.", "The remaining notes are on the crystal's structure and ground state.", "In our tests on oxides of divalent Mn or Ni, the gap in r²SCAN with a U was mostly too narrow, by up to 1.8 eV.", "r²SCAN+U can choose the wrong magnetic order, or give one to a crystal that really has none."], "structure": {"cell": {"a": 4.877, "b": 4.923, "c": 5.313, "alpha": 62.86, "beta": 89.86, "gamma": 61.36}, "sites": [["Mg", "1a", 0, 0, 0], ["Ni", "1a", 0.2855, 0.4315, 0.8617], ["Ni", "1a", 0.7953, 0.4058, 0.3982], ["As", "1a", 0.4813, 0.0283, 0.4575], ["O", "1a", 0.0995, 0.4917, 0.203], ["O", "1a", 0.2298, 0.9185, 0.6738], ["O", "1a", 0.4013, 0.9211, 0.191], ["O", "1a", 0.5911, 0.1984, 0.6601], ["O", "1a", 0.6886, 0.2201, 0.1991], ["O", "1a", 0.8517, 0.5664, 0.6527]], "relaxed_in": "r²SCAN+U (U = 2.4 eV on Ni)", "starting_structure": "a calculated one from the Alexandria database"}, "values": {"conductivity_W_per_m_K": 6.9, "conductivity_by_axis_W_per_m_K": {"a": 7.2, "b": 7.2, "c": 6.7}, "principal_conductivities_W_per_m_K": [6.2, 7.2, 7.2], "isotopically_pure_conductivity_W_per_m_K": 6.9, "conductivity_in_100_nm_grains_W_per_m_K": 5.1, "conductivity_by_axis_within_one_100_nm_grain_W_per_m_K": {"a": 5.3, "b": 5.5, "c": 4.9}, "frequency_below_which_heat_is_carried_in_100_nm_grains_cm-1": {"50%": 112, "90%": 247}, "percent_of_heat_by_the_lowest_three_branches_in_100_nm_grains": 85, "lattice_thermal_diffusivity_mm2_per_s": 1.7, "isochoric_heat_capacity_MJ_per_m3_K": 3.95, "heat_carriers": {"median_free_path_nm": 24, "median_speed_km_per_s": 4.1, "median_lifetime_ps": 5.0, "percent_of_heat_capacity_that_carries_half_the_heat": 0.7}, "frequency_below_which_heat_is_carried_cm-1": {"50%": 96, "90%": 197}, "percent_of_heat_by_frequency_cm-1": {"0 to 50": 15, "50 to 100": 37, "100 to 150": 29, "150 to 200": 9, "200 to 250": 3, "250 to 300": 3, "over 300": 5}, "percent_of_heat_by_branch": {"1": 24, "2": 35, "3": 31, "4": 1, "5": 1, "6": 2, "7 to 30": 8}, "modes_that_carry_the_most_heat": [{"branch": 3, "at": "q = (0, 0, 1/9)", "equivalent_wavevectors": 2, "frequency_cm-1": 61, "speed_km_per_s": 7.3, "lifetime_ps": 24, "percent_of_heat": 3.6}, {"branch": 3, "at": "q = (1/11, 0, 0)", "equivalent_wavevectors": 2, "frequency_cm-1": 57, "speed_km_per_s": 7.7, "lifetime_ps": 20, "percent_of_heat": 2.9}, {"branch": 3, "at": "q = (1/11, 1/9, 0)", "equivalent_wavevectors": 2, "frequency_cm-1": 69, "speed_km_per_s": 7.8, "lifetime_ps": 16, "percent_of_heat": 2.8}, {"branch": 3, "at": "q = (0, 1/9, 1/9)", "equivalent_wavevectors": 2, "frequency_cm-1": 69, "speed_km_per_s": 7.6, "lifetime_ps": 11, "percent_of_heat": 1.9}, {"branch": 1, "at": "q = (1/11, 0, −1/9)", "equivalent_wavevectors": 2, "frequency_cm-1": 40, "speed_km_per_s": 4.4, "lifetime_ps": 36, "percent_of_heat": 1.8}, {"branch": 2, "at": "q = (1/11, 0, −1/9)", "equivalent_wavevectors": 2, "frequency_cm-1": 43, "speed_km_per_s": 4.4, "lifetime_ps": 29, "percent_of_heat": 1.5}, {"branch": 2, "at": "q = (0, 1/9, 0)", "equivalent_wavevectors": 2, "frequency_cm-1": 46, "speed_km_per_s": 4.5, "lifetime_ps": 28, "percent_of_heat": 1.5}, {"branch": 2, "at": "q = (1/11, 1/9, 1/9)", "equivalent_wavevectors": 2, "frequency_cm-1": 42, "speed_km_per_s": 4.4, "lifetime_ps": 27, "percent_of_heat": 1.4}], "heat_capacity_weighted_anharmonic_linewidth_percent_of_frequency": 2.7, "cubic_forces_at_classical_thermal_displacements_percent_of_harmonic": 19, "four_phonon_percent_of_heat_carrying_phonons_scattering": 6, "tunnelling_percent_of_conductivity": 8}, "ground_state": {"method": "r²SCAN+U", "program": "dft", "energy_above_hull_meV_per_atom": 47, "magnetic_order": "antiferromagnetic"}, "notes_on_the_results": {"notes": ["The direction of the lowest principal value lies 18° from the normal to a and b.", "The conductivity would be 6% higher without four-phonon scattering, and unchanged in the relaxation-time approximation.", "Our own correction for the longest sound waves, which phono3py's mesh samples poorly, gives 13% of the conductivity.", "The grains' walls are taken to scatter every phonon. The conductivity in grains includes 0.54 W/(m K) of tunnelling, which was calculated again with the walls' scattering added to the modes' widths. The values by axis within one grain include tunnelling.", "Tunnelling isn't calculated again for the mean values without four-phonon scattering and with one isotope of each element, but is held at 0.53 W/(m K).", "By the fitted force constants, the lowest optical mode at Γ is 207 cm⁻¹, with 69% of its kinetic energy on Ni (39% on Ni1 and 30% on Ni2), 13% on Mg and 11% on As; and the lowest mode of the waves that double the cell, at q = (0, 0, 1/2), is 116 cm⁻¹, with 39% of its kinetic energy on As, 36% on Ni (29% on Ni2) and 23% on O. A mode can be low because its atoms are heavy, so these shares needn't show which atom is held most loosely.", "A separate calculation of its harmonic spectrum, by frozen waves, found no imaginary mode at its own wavevectors."]}, "run_times": {"this_property": ["Drawing of randomly displaced supercells: 3 s on 4 vCPUs (AMD EPYC).", "r²SCAN+U single point, 146 runs (spin-polarised): from 17 s (60 atoms, 12 k-points) to 2.8 min (100 atoms, 18 k-points) on 16 vCPUs, summing to 2.7 h.", "PBEsol+U single point, 4 runs (20 atoms, spin-polarised): from 20 s (32 k-points, light settings) to 37 s (60 k-points) on 4 vCPUs (Intel Xeon), summing to 1.9 min.", "PBEsol+U single point, 2 runs (20 atoms, spin-polarised): 27 s (200 k-points) and 58 s (256 k-points) on 16 vCPUs (Intel Xeon).", "PBEsol+U search for the lowest filling of the orbitals, 2 runs (20 atoms, 18 k-points, spin-polarised, light settings): 22 to 45 s each on 4 vCPUs (Intel Xeon).", "PBEsol+U relaxation (20 atoms, 96 k-points, spin-polarised, 7 steps): 37 s on 16 vCPUs (Intel Xeon).", "PBEsol+U single point with band energies, 2 runs (20 atoms, 200 k-points, spin-polarised): 42 s (bands at 59 k-points) and 2.5 min (bands at 356 k-points) on 16 vCPUs (Intel Xeon).", "PBEsol+U DFPT permittivity and Born charges with their ground state (20 atoms, 200 k-points, further k-points of its own for the field's response, spin-polarised): 2.6 min on 16 vCPUs (Intel Xeon).", "phono3py and FourPhonon, phonon Boltzmann transport with three-phonon scattering and randomly sampled four-phonon processes, after a fit of force constants to given forces (10 atoms, 891 three-phonon q-points): 19 min on 16 vCPUs (Intel Xeon).", "Together these used 51 vCPU-hours."]}}